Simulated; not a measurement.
{"formula": "GdY3O6", "space_group": "C2", "property": "relaxed structure and formation energy", "method": {"name": "r²SCAN", "program": "dft", "known_error": "On oxides and halides in our tests, it missed measured formation enthalpies by 0.07 eV per atom and volumes by 1% on average. Its competing phases and elements may have used any of our builds. Put on one zero, their energies agreed within 0.13 meV per atom in nine of ten, but about one magnetic run in fifty ended in another state."}, "notes": ["A learned potential took the relaxation's first steps, and DFT finished it. No distortion of lower symmetry was looked for, except any that an order of spins or orbitals brings, so the crystal may be unstable against one.", "The hull is built from a list of measured and predicted phases of these elements, in the same method. Most of those were relaxed by a learned potential and then loosely by DFT, which in a few left the potential's cell as it was.", "In our tests the cohesive energies of 22 transition metals missed by 0.4 eV per atom on average, and a compound carries its elements' errors in proportion.", "A label such as Gd1 counts that element's sites, in the structure's order.", "The formation energy is relative to ferromagnetic hcp Gd, hcp Y (ferromagnetic in r²SCAN, unlike the real metal; the moments lower that metal by about 40 meV per Y atom) and O₂ molecules.", "The gap in r²SCAN is typically 20 to 30% too narrow, by our tests.", "r²SCAN can choose the wrong magnetic order, or give one to a crystal that really has none."], "caution": "Some of these results are doubtful; see the notes after them.", "structure": {"cell": {"a": 15.073, "b": 10.658, "c": 10.653, "beta": 134.97}, "sites": [["Gd", "2a", 0, 0, 0], ["Gd", "2a", 0, 0.4985, 0], ["Gd", "4c", 0.0322, 0.7174, 0.7814], ["Y", "2b", 0, 0.4344, 0.5], ["Y", "2b", 0, 0.9358, 0.5], ["Y", "4c", 0.0329, 0.2174, 0.2837], ["Y", "4c", 0.2478, 0.2166, 0.7483], ["Y", "4c", 0.2498, 0.218, 0.2498], ["Y", "4c", 0.2496, 0.4673, 0.9665], ["Y", "4c", 0.2496, 0.9673, 0.5318], ["O", "4c", 0.1084, 0.0876, 0.5098], ["O", "4c", 0.1103, 0.3457, 0.2104], ["O", "4c", 0.1109, 0.5866, 0.707], ["O", "4c", 0.1127, 0.8467, 0.0149], ["O", "4c", 0.1189, 0.3163, 0.7594], ["O", "4c", 0.1211, 0.1202, 0.9787], ["O", "4c", 0.121, 0.8177, 0.4821], ["O", "4c", 0.1232, 0.6188, 0.264], ["O", "4c", 0.1518, 0.3579, 0.5221], ["O", "4c", 0.1528, 0.0782, 0.2837], ["O", "4c", 0.1523, 0.8598, 0.7815], ["O", "4c", 0.1534, 0.5764, 0.0231]], "relaxed_in": "r²SCAN", "before_relaxation": {"source": "a guess, made by putting other elements into another crystal's structure, and relaxing or resizing it with learned potentials", "space_group": "C2", "cell": {"a": 15.069, "b": 10.655, "c": 10.652, "beta": 134.98}, "sites": [["Gd", "2a", 0, 0, 0], ["Gd", "2a", 0, 0.4982, 0], ["Gd", "4c", 0.0326, 0.717, 0.7818], ["Y", "2b", 0, 0.4334, 0.5], ["Y", "2b", 0, 0.9352, 0.5], ["Y", "4c", 0.0332, 0.2168, 0.2842], ["Y", "4c", 0.2481, 0.2165, 0.7484], ["Y", "4c", 0.2499, 0.2171, 0.2501], ["Y", "4c", 0.2496, 0.4668, 0.9665], ["Y", "4c", 0.2497, 0.9667, 0.5326], ["O", "4c", 0.1088, 0.0868, 0.5106], ["O", "4c", 0.1103, 0.3452, 0.21], ["O", "4c", 0.1108, 0.5855, 0.707], ["O", "4c", 0.1125, 0.8466, 0.0149], ["O", "4c", 0.1189, 0.3154, 0.7593], ["O", "4c", 0.1208, 0.12, 0.9784], ["O", "4c", 0.1208, 0.8168, 0.482], ["O", "4c", 0.1227, 0.6185, 0.2634], ["O", "4c", 0.1518, 0.3575, 0.5216], ["O", "4c", 0.1532, 0.0777, 0.2846], ["O", "4c", 0.1526, 0.8591, 0.7818], ["O", "4c", 0.1539, 0.5762, 0.0236]]}}, "values": {"formation_energy_eV_per_atom": -3.833, "energy_above_hull_meV_per_atom": 1, "cohesive_energy_eV_per_atom": 7.18, "band_gap_eV": 4.38, "gap_is_direct": false, "least_direct_gap_eV": 4.41, "density_g_per_cm3": 5.71, "volume_Å3_per_atom": 15.13, "magnetic_order": "ferrimagnetic", "kind_of_order_is_decided_in_this_method": false, "net_moment_μB_per_formula_unit": 0.0, "dimensions_of_bonding": 3, "is_polar": true, "nearest_neighbours_Å": {"Y–O": 2.25, "Gd–O": 2.27}, "neighbours": {"Gd1, Gd2 and Gd3": "6 O at 2.27 to 2.37 Å", "Y1, Y2, Y3, Y4, Y5, Y6 and Y7": "6 O at 2.25 to 2.35 Å", "O1, O5 and O9": "4 Y at 2.25 to 2.35 Å", "O2, O3, O6, O7, O10 and O11": "3 Y at 2.25 to 2.34 Å and 1 Gd at 2.27 to 2.37 Å", "O4, O8 and O12": "2 Gd at 2.28 to 2.37 Å and 2 Y at 2.25 to 2.33 Å"}, "shortest_distances_of_other_pairs_Å": {"Y–Y": 3.51, "Gd–Y": 3.53, "Gd–Gd": 3.56}, "lowest_mixture_of_other_formulas": [{"formula": "Y2O3", "space_group": "Ia-3", "share_of_atoms": 0.75, "formation_energy_eV_per_atom": -3.871, "structure_is_from": "the Materials Project"}, {"formula": "Gd2O3", "space_group": "Ia-3", "share_of_atoms": 0.25, "formation_energy_eV_per_atom": -3.722, "structure_is_from": "the Materials Project"}], "energy_above_that_mixture_meV_per_atom": 1}, "notes_on_the_results": {"notes": ["Through its 6 O, Gd1 shares edges with 6 Y, and corners with 2 Gd (Gd–O–Gd 124°) and 4 Y. Through its 6 O, Gd2 shares edges with 2 Gd and 4 Y, and corners with 6 Y. Through its 6 O, Gd3 shares edges with 1 Gd and 5 Y, and corners with 1 Gd (Gd–O–Gd 124°) and 5 Y. Through its 6 O, each Y shares edges with 0 to 3 Gd and 3 to 6 Y, and corners with 0 to 3 Gd and 3 to 6 Y (Y–O–Y 123 to 126°).", "Another structure of this formula, one built by analogy in space group P1, lies 2 meV per atom above the crystal, which counts as a tie, and has nearly the same volume.", "The relaxed crystal is itself among the listed phases, one built by analogy with a form of DyY₃O₆.", "The magnetic order is undecided, since the lowest states are too close to rank with confidence. Its opposed Gd moments are equal, as in an antiferromagnet, and it counts as ferrimagnetic only because no symmetry relates their sites.", "The band gap is indirect, from a point near k = (0, 0.42, 0) to Γ. At their nearest, the two edges' k-points lie 0.25 Å⁻¹ apart. Both edges of the gap belong to the spin of the negative moments. The least direct gap within one spin lies at Γ. Here k is in the reciprocal axes of the conventional cell."]}, "run_times": {"relaxation_and_ground_state": ["The learned potential PET-OMat, first guess at the structure, which DFT may not use (40 atoms): 9 s on 4 vCPUs (AMD EPYC).", "r²SCAN single point, 24 runs (spin-polarised): from 20 s (40 atoms, 24 k-points, light settings) to 2.1 min (80 atoms, 32 k-points) on 16 vCPUs, summing to 21 min.", "r²SCAN relaxation (40 atoms, 24 k-points, spin-polarised, 6 steps): 52 s on 16 vCPUs (AMD EPYC).", "r²SCAN single point with band energies, 3 runs (40 atoms, 4×4×4 k-mesh, spin-polarised): from 96 s (bands at 17 k-points) to 2.8 min (bands at 70 k-points) on 16 vCPUs, summing to 7.2 min.", "Together these used 7.7 vCPU-hours."]}}